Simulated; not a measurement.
{"material": "amorphous Nb₂₉Ta₂₆Ti₁₄Te₃₁ oxide", "family": "optical oxide films and glasses", "design": {"base": "Nb", "second": "Ti", "second_percent": 14, "third": "Ta", "third_percent": 26, "fourth": "Te", "fourth_percent": 31}, "nominal_atomic_percent": {"Nb": 8.85, "O": 69.47, "Ta": 7.94, "Te": 9.47, "Ti": 4.27}, "method": "One cell of this glass, which learned potentials quenched from the melt and DFT then relaxed. One cell's values scatter about the glass's. Springs kept the hot anions from pairing. So fast a quench leaves more disorder than a real glass has, and the composition may really crystallise or unmix. VASP then calculated the cells in r²SCAN+rVV10 at one k-point, without spin. A cell counts as relaxed if no force is over 0.15 eV/Å. A learned potential proposes how the ions follow a strain or a field, and directions in which it slides are pinned. That can leave one cell's modulus a fifth too high. The moduli are Voigt's averages, an upper bound. Neighbours are counted within 1.32 times the cation's usual distance to its three nearest anions, and their means are over the cations. The mean bond length averages each kind of bond's median. The formation energy is from the elements' crystals and molecules, whose runs had their own cutoff and k-meshes, with no correction. The electrons' responses are plain r²SCAN's. The spectrum is of independent electrons on a finer mesh, with the empty bands raised by HSE06's shift. Tauc's line is fitted where α is 30,000 to 200,000 per cm, and no gap is given where it ends well below the cells' lowest transitions. The index is at 633 nm, from ε∞ in a finite field, with that spectrum's dispersion.", "check_against_measurements": {"summary": "Against measurements on dense films and bulk glasses of oxides and oxynitrides, this method's mean error, and its root-mean-square error in a change, were: density 1% low and 5% (45 cases); Young's modulus 18% low and 21% (29 cases); index 1% high and 3% (34 cases); dielectric constant κ 3% low and 37% (76 cases); Tauc gap 13% low and 23% (31 cases, and 1 with no value). Over amorphous materials of all sorts, they were 1% high and 2% for 50 bond lengths, and 1% high and 13% for 53 coordination numbers. No formation energy or thermal conductivity was compared.", "properties": {"density": {"bar": "met", "least_change_taken_as_resolved": "12%"}, "Young's modulus": {"bar": "missed, with an error in a change of 21% (23% among films), against a bar of 11% and 64% for predicting no change", "least_change_taken_as_resolved": "26%"}, "refractive index": {"bar": "missed, with an error in a change of 4.1% among films, against a bar of 3.5% and 19% for predicting no change", "least_change_taken_as_resolved": "7%"}, "dielectric constant κ": {"bar": "missed, with an error in a change of 37% (45% among films), against a bar of 15% and 90% for predicting no change", "least_change_taken_as_resolved": "57%"}, "Tauc gap": {"bar": "missed, with an error in a change of 23%, against a bar of 9% and 39% for predicting no change", "least_change_taken_as_resolved": "26%"}, "mean bond length": {"bar": "missed, with an error in a change of 2.7% among films, against a bar of 2% and 22% for predicting no change", "least_change_taken_as_resolved": "4%"}, "mean coordination number": {"bar": "missed, with an error in a change of 13% (15% among films), against a bar of 10% and 69% for predicting no change", "least_change_taken_as_resolved": "17%"}}}, "atoms_in_the_cell": {"Nb": 9, "O": 70, "Ta": 7, "Te": 10, "Ti": 5}, "density_g_per_cm3": 5.578, "youngs_modulus_gpa": 72.656, "mean_coordination": 5.161, "mean_bond_length_angstrom": 1.952, "formation_energy_ev_per_atom": -2.46, "bulk_modulus_gpa": 55.491, "shear_modulus_gpa": 28.342, "failures": [], "structure_from_the_learned_potential": {"cubic_cell_side_angstrom": 11.166, "positions_angstrom": {"Nb": [[10.667, 3.495, 2.123], [1.545, 8.644, 3.86], [2.526, 7.535, 7.414], [3.459, 0.301, 9.516], [6.01, 0.282, 6.679], [3.674, 4.411, 3.015], [8.867, 6.233, 6.903], [9.981, 5.42, 10.33], [1.249, 10.645, 6.726]], "O": [[10.405, 11.14, 1.77], [5.226, 4.889, 3.707], [3.874, 7.908, 8.738], [6.485, 2.735, 2.742], [7.15, 6.978, 7.957], [4.44, 3.729, 1.253], [1.635, 4.228, 1.605], [0.535, 4.574, 10.137], [1.429, 10.579, 4.538], [3.36, 8.058, 0.3], [2.982, 3.374, 8.084], [9.784, 2.149, 7.66], [9.862, 5.939, 8.429], [2.621, 4.345, 4.77], [8.835, 8.997, 1.806], [5.368, 4.717, 7.61], [3.403, 8.949, 3.768], [4.285, 0.418, 1.452], [1.4, 8.453, 2.092], [5.881, 3.808, 9.833], [9.076, 0.176, 3.867], [9.108, 9.025, 9.213], [7.471, 5.869, 5.356], [7.718, 10.675, 11.118], [2.013, 1.283, 6.459], [4.517, 2.715, 6.194], [4.08, 7.68, 6.097], [1.928, 5.906, 6.834], [9.983, 4.881, 1.11], [10.199, 0.816, 10.037], [6.299, 9.392, 6.539], [10.318, 5.763, 5.838], [2.972, 5.436, 10.76], [9.055, 2.571, 2.414], [2.588, 10.491, 8.127], [3.253, 2.445, 3.227], [0.197, 2.335, 0.774], [6.605, 2.299, 7.539], [0.609, 3.498, 6.189], [6.82, 0.118, 2.554], [8.008, 5.674, 10.329], [0.031, 10.103, 7.965], [1.332, 6.864, 4.34], [6.411, 1.64, 0.222], [4.741, 0.82, 8.007], [11.148, 4.558, 3.644], [6.762, 7.447, 3.101], [0.002, 2.003, 3.896], [1.548, 0.375, 2.192], [5.517, 6.6, 10.31], [4.083, 2.054, 9.965], [4.553, 10.307, 10.371], [3.259, 6.193, 2.341], [10.495, 7.173, 10.604], [6.5, 8.912, 9.465], [5.979, 9.053, 0.882], [8.756, 2.693, 5.061], [4.495, 10.637, 5.597], [1.683, 8.798, 6.194], [7.882, 4.563, 7.512], [8.892, 8.14, 6.639], [10.733, 0.379, 5.808], [9.202, 3.423, 10.047], [9.273, 6.905, 3.56], [6.669, 1.095, 5.124], [7.597, 10.957, 7.694], [10.634, 9.238, 3.902], [1.946, 0.702, 10.56], [1.176, 7.805, 8.697], [0.368, 9.733, 10.802]], "Ta": [[0.87, 5.239, 5.179], [11.016, 0.139, 3.571], [7.735, 1.529, 3.553], [7.668, 8.989, 7.949], [10.373, 2.227, 5.861], [6.534, 5.556, 9.197], [0.253, 0.416, 0.246]], "Te": [[7.6, 5.851, 3.468], [7.753, 8.797, 0.119], [6.483, 3.795, 6.305], [8.764, 1.826, 9.255], [2.063, 3.758, 10.948], [4.976, 8.865, 4.969], [8.727, 8.776, 3.651], [2.133, 6.772, 0.892], [6.278, 3.392, 0.865], [3.283, 0.589, 3.027]], "Ti": [[4.762, 2.834, 8.455], [2.717, 2.955, 6.354], [10.963, 8.752, 9.461], [6.046, 11.051, 0.954], [4.724, 8.309, 10.258]]}}, "structure_relaxed_by_dft": {"cubic_cell_side_angstrom": 11.215, "positions_angstrom": {"Nb": [[10.748, 3.538, 2.112], [1.617, 8.685, 3.897], [2.512, 7.559, 7.439], [3.446, 0.332, 9.538], [6.052, 0.3, 6.711], [3.644, 4.379, 3.07], [8.905, 6.32, 6.907], [10.022, 5.42, 10.327], [1.116, 10.675, 6.741]], "O": [[10.483, 11.153, 1.766], [5.176, 4.819, 3.788], [3.828, 7.947, 8.808], [6.61, 2.789, 2.771], [7.198, 6.996, 7.987], [4.461, 3.68, 1.315], [1.616, 4.192, 1.61], [0.56, 4.622, 10.197], [1.475, 10.629, 4.57], [3.41, 8.022, 0.354], [2.961, 3.398, 8.16], [9.91, 2.025, 7.72], [9.896, 5.952, 8.434], [2.55, 4.318, 4.798], [8.857, 9.097, 1.808], [5.406, 4.742, 7.56], [3.473, 8.983, 3.842], [4.296, 0.42, 1.402], [1.479, 8.477, 2.119], [5.874, 3.833, 9.812], [9.121, 0.136, 3.792], [9.112, 9.06, 9.301], [7.633, 5.885, 5.3], [7.737, 10.729, 11.177], [1.536, 1.465, 6.464], [4.351, 2.621, 6.238], [4.101, 7.767, 6.182], [1.958, 5.92, 6.853], [10.006, 4.874, 1.076], [10.244, 0.787, 10.086], [6.291, 9.443, 6.627], [10.401, 6.055, 5.824], [2.992, 5.431, 10.872], [9.173, 2.586, 2.487], [2.51, 10.769, 8.061], [3.233, 2.401, 3.249], [0.185, 2.316, 0.776], [6.588, 2.339, 7.514], [0.48, 3.699, 6.295], [6.834, 0.176, 2.615], [8.041, 5.647, 10.339], [11.169, 10.064, 7.982], [1.424, 6.909, 4.375], [6.456, 1.688, 0.266], [4.797, 0.812, 8.054], [11.169, 4.602, 3.659], [6.876, 7.424, 3.051], [0.089, 1.983, 3.961], [1.587, 0.339, 2.206], [5.549, 6.622, 10.346], [4.124, 2.055, 9.99], [4.451, 10.279, 10.332], [3.231, 6.162, 2.372], [10.519, 7.178, 10.64], [6.501, 8.935, 9.529], [5.978, 9.159, 0.897], [8.929, 2.59, 5.131], [4.565, 10.689, 5.608], [1.659, 8.836, 6.239], [7.946, 4.571, 7.484], [8.898, 8.227, 6.691], [10.678, 0.234, 5.751], [9.322, 3.425, 10.005], [9.42, 6.993, 3.469], [6.756, 1.111, 5.169], [7.626, 11.014, 7.754], [10.723, 9.288, 3.893], [1.961, 0.719, 10.622], [1.158, 7.845, 8.72], [0.377, 9.763, 10.834]], "Ta": [[0.827, 5.303, 5.203], [11.112, 0.14, 3.571], [7.864, 1.568, 3.624], [7.685, 9.05, 8.021], [10.585, 2.155, 5.942], [6.546, 5.57, 9.227], [0.269, 0.405, 0.251]], "Te": [[7.819, 5.901, 3.409], [7.733, 8.861, 0.139], [6.581, 3.846, 6.319], [8.851, 1.808, 9.286], [2.068, 3.774, 10.993], [5.038, 8.897, 5.043], [8.835, 8.865, 3.639], [2.142, 6.794, 0.937], [6.29, 3.418, 0.936], [3.335, 0.566, 3.005]], "Ti": [[4.755, 2.852, 8.452], [2.63, 3.012, 6.416], [10.982, 8.748, 9.531], [6.115, 11.157, 1.02], [4.712, 8.335, 10.301]]}}, "run_times": ["melt and quench on the learned potential PET-MAD-S 1.6 (with VASP's single points, to correct its pressure), 6 runs (98 to 102 atoms): 6,983 to 10,929 s each on 4 vCPUs (AMD EPYC, Intel Xeon).", "r²SCAN+rVV10 relaxation in VASP, 6 runs (98 to 102 atoms): 693 to 5,719 s each on 16 vCPUs (AMD EPYC, Intel Xeon).", "r²SCAN response to a field in VASP, 4 runs (98 to 102 atoms): 1,352 to 3,271 s each on 16 vCPUs (AMD EPYC, Intel Xeon).", "r²SCAN+rVV10 force constants in VASP, 4 runs (98 to 102 atoms): 639 to 999 s each on 16 vCPUs (AMD EPYC, Intel Xeon).", "r²SCAN+rVV10 elastic constants in VASP, 6 runs (98 to 102 atoms): 1,157 to 1,845 s each on 16 vCPUs (AMD EPYC).", "HSE06 levels in VASP, 4 runs (98 to 102 atoms): 245 to 295 s each on 16 vCPUs (AMD EPYC, Intel Xeon).", "r²SCAN optical spectrum in VASP, 4 runs (98 to 102 atoms): 737 to 1,190 s each on 16 vCPUs (AMD EPYC, Intel Xeon).", "r²SCAN response to a field in VASP (again, by damped steps, as the Born charges had missed their sum rule), 3 runs (98 to 102 atoms): 2,145 to 5,924 s each on 16 vCPUs (AMD EPYC, Intel Xeon)."]}